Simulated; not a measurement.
{"formula": "Cs4CaZn3F12", "space_group": "R-3m", "property": "spin–orbit splittings at the band edges", "method": {"name": "r²SCAN with spin–orbit coupling", "program": "dft", "known_error": "In our tests on 11 semiconductors with no atom heavier than tellurium, r²SCAN's split-off energies were typically 5% under the measured ones (in Carrier and Wei, arXiv:cond-mat/0403409), while its gaps are usually too narrow, and its spin splittings have had only one test against measurement (Sakano et al., arXiv:1205.3005)."}, "notes": ["The bands, and so the gap, were made self-consistent with spin–orbit coupling, with no atom moved.", "The crystal has an inversion, which with time reversal keeps every level twofold, so no band's spins are split.", "The remaining notes are on the crystal's structure and ground state.", "The gap of a halide in r²SCAN is typically 25 to 35% too narrow, by our tests."], "structure": {"cell": {"a": 6.254, "c": 30.236}, "sites": [["Cs", "6c", 0, 0, 0.1312], ["Cs", "6c", 0, 0, 0.284], ["Ca", "3a", 0, 0, 0], ["Zn", "3b", 0, 0, 0.5], ["Zn", "6c", 0, 0, 0.4087], ["F", "18h", 0.1423, 0.8577, 0.4562], ["F", "18h", 0.1595, 0.8405, 0.625]], "relaxed_in": "r²SCAN", "starting_structure": "a guess, made by putting other elements into another crystal's structure, and relaxing or resizing it with learned potentials"}, "values": {"r²SCAN_gap_without_the_coupling_eV": 6.08, "r²SCAN_gap_with_the_coupling_eV": 6.06, "valence_top_at": "Γ", "conduction_bottom_at": "Γ", "valence_spin_splitting_meV": 0, "valence_spin_splitting_coefficient_α_eV_Å": 0, "conduction_spin_splitting_meV": 0, "conduction_spin_splitting_coefficient_α_eV_Å": 0}, "ground_state": {"method": "r²SCAN", "program": "dft", "energy_above_hull_meV_per_atom": 0, "magnetic_order": "none"}, "notes_on_the_results": {"notes": ["Without the coupling, neither edge is a threefold level that lies clear of the other bands, so no split-off energy is given."]}, "run_times": {"this_property": ["r²SCAN+SOC single point with band energies (20 atoms, 32 k-points, with a search for the band edges over many further k-points): 13 s on 16 vCPUs (Intel Xeon)."]}}